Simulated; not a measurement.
{"formula": "Ti4IrAg", "space_group": "P4/mmm", "property": "surface energy and work function", "of": {"face": "(1 0 0)", "terminations": ["Ti2Ir, with Ti2Ag at 1.51 Å beneath it as cut", "Ti2Ag, with Ti2Ir at 1.51 Å beneath it as cut"]}, "method": {"name": "r²SCAN on a slab", "program": "dft", "known_error": "In our r²SCAN tests, work functions were 0.2 eV too low on average and up to 0.7 (37 faces of 16 crystals), and five elements' mean surface energies within 21% of measurement; compounds' are untested."}, "notes": ["The surface stress is rough: in our test on one face of a metal, it went from 0.8 to 1.9 N/m with the mesh and the thickness.", "The slab's two sides differ, so its energy and stress are their means, and any pair of numbers is in the order of the terminations.", "The slab is bare and stoichiometric. A learned potential (PET-OMat) chose its cut and starting positions, from which r²SCAN relaxed it, with its middle held. A reconstruction may have been missed, and no other thickness was tried.", "The values leave out spin–orbit coupling."], "values": {"mean_surface_energy_J_per_m2": 2.41, "work_function_eV": [3.66, 3.69], "mean_tensile_surface_stress_averaged_over_directions_N_per_m": 2.3, "outer_atoms_move_out_from_slab_middle_A": [{"Ti": -0.11, "Ir": -0.17}, {"Ti": -0.04, "Ag": -0.05}]}, "structure": {"cell": {"a": 3.016, "c": 10.746}, "sites": [["Ti", "2g", 0, 0, 0.3178], ["Ti", "2h", 0.5, 0.5, 0.1507], ["Ir", "1a", 0, 0, 0], ["Ag", "1d", 0.5, 0.5, 0.5]], "relaxed_in": "r²SCAN", "starting_structure": "a calculated one from the Open Quantum Materials Database", "slab": {"atoms": 30, "thickness_A": 15.1, "surface_cell": {"a": 3.02, "b": 10.75, "gamma": 90.0}}}, "ground_state": {"method": "r²SCAN", "program": "dft", "energy_above_hull_meV_per_atom": 30, "magnetic_order": "none"}, "notes_on_the_results": {"notes": ["The cut breaks 24.7 Ti–Ti (2.79 to 3.02 Å), 12.3 Ti–Ag (2.90 Å), 12.3 Ti–Ir (2.68 Å), 3.1 Ag–Ag (3.02 Å) and 3.1 Ir–Ir (3.02 Å) bonds per nm², for the two new faces together.", "Another cut of this face gives 2.29 J/m²."]}, "run_times": {"this_property": ["The learned potential PET-OMat, first guess at the structure, which DFT may not use (6 atoms): 7 s on 4 vCPUs (AMD EPYC).", "The learned potential PET-OMat, screening and relaxations of candidate slabs, 3 runs (at most 112 atoms): from 46 s (1 face) to 3.3 min (14 faces) on 16 vCPUs, summing to 5.2 min.", "r²SCAN relaxation in a fixed cell (6 atoms, 144 k-points, cell with vacuum, 4 steps): 10 s on 4 vCPUs (AMD EPYC).", "r²SCAN relaxation in a fixed cell, 4 runs (cell with vacuum): from 10 s (12 atoms, 72 k-points, 5 steps) to 77 s (60 atoms, 24 k-points, 5 steps) on 16 vCPUs (AMD EPYC), summing to 3.3 min.", "r²SCAN single point, 5 runs: from 17 s (6 atoms, 2,268 k-points) to 42 s (6 atoms, 2,070 k-points) on 4 vCPUs, summing to 2.7 min.", "r²SCAN single point, 5 runs: from 16 s (12 atoms, 1,134 k-points) to 74 s (30 atoms, 108 k-points, cell with vacuum) on 16 vCPUs (AMD EPYC), summing to 3.3 min.", "Together these used 3.4 vCPU-hours.", "These runs were for 5 cuts of its faces together."]}}